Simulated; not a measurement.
{"property": "formation energy and charge levels of a defect in a 2D semiconductor or insulator", "host": "monolayer WSSe (Janus 2H)", "formula": "WSSe", "defect": "F on a site of S", "symbol": "F_S", "series": ["Atoms on a site of S, in monolayer WSSe, with what is put in changing", "Monolayers with F on the site of an anion, with the host changing"], "method": "Plane-wave PAW DFT in our DFT code, on a free-standing monolayer that repeats only in its plane, with no symmetry and no vibrations. r²SCAN+rVV10 made 63 rough relaxations in a cell of 48 sites at one k-point, from different sites, remade bonds, random moves and net spins, and from the lowest neutral shapes among 120 relaxations in the learned potential PET-MAD and in another. r²SCAN+rVV10 relaxed the lowest few at each charge in the main cell of 108 sites at Γ, and HSE06, which has no dispersion here, relaxed the lowest few of those, and each charge's shape at the next. r²SCAN+rVV10 also tried HSE06's lowest. rev-vdW-DF2 relaxed only r²SCAN+rVV10's lowest, or failing that HSE06's. Each of these three functionals has its own lattice, which is held. Forces were brought under 0.025 eV/Å. The charges from −2 to +2 were tried. The screened hybrid is a single point on HSE06's structure. It is r²SCAN with a share of exact exchange that follows the sheet's calculated screening, from 7% at short range to 100% at long range. Spin–orbit coupling is only in the values that name it, which are single points with any moment along the normal. Each listed charge's lowest state in the main cell was tested by our DFT code's search for lower electronic states. A charged cell is corrected to a lone defect by our own form of the dielectric-slab correction (after Komsa and others, Phys. Rev. X 4, 031044), with r²SCAN+rVV10's static polarisabilities and the far atoms' potentials.", "lab_check_and_known_error": "This kind missed its lab check for levels, sites and ionisation energies, and passed it for the type of doping. The levels were measured by tunnelling in Mo and W dichalcogenides on substrates, while these sheets are free, and are themselves uncertain by 0.1 to 0.35 eV. With spin–orbit shifts added, HSE06's one-electron levels missed 21 measured depths by 0.30 eV on average (14% of the gap, against a mark of 10%), mostly by being shallower, and ordered 87% of clearly different pairs rightly. Its charge transition levels missed 12 by 0.29 eV (15%), the screened hybrid's by 0.27 (14%), and both ordered only 55% rightly. HSE06 had the measured type of doping in 24 of 26 cases, and the site, shape or spin in 10 of 14, some of them measured on thicker crystals, and two hosts' ionisation energies missed by 3% on average. Before doubtful measurements were set aside those were 25 of 29, 10 of 15 and, for three hosts, 6%. No formation energy was checked against a measurement. In r²SCAN+rVV10, and mostly in Mo and W dichalcogenides, a cell about twice as large moved formation energies and levels by 0.02 eV on average (under 1% of the mean energy or gap), though a shallow carrier's can move by 0.2. In that functional VASP repeated 49 formation energies to 0.02 eV on average (0.7% of their mean size), and 99 levels to under 0.01 eV (0.3% of the gap). In 59 cases from across this kind, a search with three times the starts found an HSE06 state that was over 0.1 eV lower (4% of a typical gap) at 10 of 195 charges, by up to 0.85 eV, though at none in a Mo or W dichalcogenide.", "definitions": "A defect counts as named while its guests stay near their sites and no other atom leaves its own by most of a bond. Other defects of the same atoms, such as swaps, weren't searched in full. Charge transition levels are thermodynamic, between the lowest shapes and spins found at each charge, and include the weakly screened energy of charging a sheet in vacuum. Of the band gaps, only the screened hybrid's and G₀W₀'s have that energy too, so a level just beyond another method's edge (a negative depth) can be inside a free sheet's gap. The screened hybrid's depths can be a few tenths of an eV too large, as its gap is mostly wider than G₀W₀'s and lacks spin–orbit coupling. A substrate or a dielectric would narrow the gap, and make donors and acceptors shallower. A carrier spreads over the cell if its mean weight on the outer half of the atoms is over 60% of that on all. A charge that is only such a carrier isn't counted, and a method that doesn't hold a charge has no value for its levels. A defect that is positive at mid-gap acts as a donor, and one that is negative as an acceptor, while a neutral one may still be a deep trap. There two charges are given where a level lies within 0.1 eV, and a neutral defect's spread carrier counts as given up. The screening length is 2π times the in-plane polarisability. One-electron levels are Kohn–Sham eigenvalues above that method's valence band, aligned by the far atoms with no charge correction. They're among the ten bands on either side of the last filled one, less those that spread over the cell. Without spin or spin–orbit coupling each holds two electrons. HSE06's solid reservoirs have r²SCAN+rVV10's cells, which are scaled to its own minimum unless they hold layers, chains or molecules. In a limit that is rich in one of the host's elements, the monolayer sets the other's, and no further compound is considered. A method in which the monolayer is unstable against its elements has no such limits. Heights count from the bent sheet, and nearest atoms are in Å from the defect's middle, with z along the normal. Moments are Hirshfeld's. A small v is a vacancy.", "notes": ["At the charge +2, r²SCAN+rVV10 didn't hold a further hole at the defect.", "In r²SCAN+rVV10 the level to the charge -2 lies well inside the conduction band, and isn't listed.", "In HSE06 the charge -1 is stable over less than 0.15 eV, which is within the method's error."], "host_values": {"vacuum": "Energies count from the mean of the two faces' vacuum levels. In HSE06 that of the S face, at positive z, lies 0.74 eV above the Se face's.", "lattice_constants_Å": {"HSE06": [3.222], "r²SCAN+rVV10": [3.234], "rev-vdW-DF2": [3.238]}, "bonds_in_HSE06_Å": {"W–S": [2.41], "W–Se": [2.52]}, "band_gap_eV": {"HSE06": 2.24, "screened hybrid": 2.76, "r²SCAN+rVV10": 1.85, "rev-vdW-DF2": 1.74, "r²SCAN+rVV10 with spin–orbit coupling": 1.58, "G₀W₀ from r²SCAN, on HSE06's structure": 2.54}, "valence_band_from_the_vacuum_eV": {"HSE06": -5.82, "screened hybrid": -6.12, "r²SCAN+rVV10": -5.67, "rev-vdW-DF2": -5.64, "r²SCAN+rVV10 with spin–orbit coupling": -5.43}, "static_screening_length_in_r²SCAN+rVV10_Å": 41.2, "formation_energy_eV_per_formula_unit": {"HSE06": -2.31, "r²SCAN+rVV10": -2.05, "rev-vdW-DF2": -1.95}}, "formation_energy_when_neutral_eV": {"from F₂ gas and α-S": {"HSE06": 0.23, "r²SCAN+rVV10": -0.09, "rev-vdW-DF2": 0.08}}, "charge_with_the_Fermi_level_at_mid_gap": {"HSE06": "+1 or 0", "screened hybrid": "+1 or 0", "r²SCAN+rVV10": "+1 or 0", "rev-vdW-DF2": "+1 or 0"}, "charges_stable_within_the_gap": {"HSE06": [1, 0, -1], "screened hybrid": [1, 0, -1]}, "charge_transition_levels": [{"transition": "(+1/0)", "from_the_vacuum_eV": {"HSE06": -4.72, "screened hybrid": -4.7, "r²SCAN+rVV10": -4.71, "rev-vdW-DF2": -4.74, "r²SCAN+rVV10 with spin–orbit coupling": -4.71}, "above_the_valence_band_eV": {"HSE06": 1.1, "screened hybrid": 1.41, "r²SCAN+rVV10": 0.96, "rev-vdW-DF2": 0.9, "r²SCAN+rVV10 with spin–orbit coupling": 0.72}, "below_the_conduction_band_eV": {"HSE06": 1.14, "screened hybrid": 1.35, "r²SCAN+rVV10": 0.89, "rev-vdW-DF2": 0.85, "r²SCAN+rVV10 with spin–orbit coupling": 0.86}}, {"transition": "(0/-1)", "from_the_vacuum_eV": {"HSE06": -3.6, "screened hybrid": -3.63, "r²SCAN+rVV10": -3.7, "rev-vdW-DF2": -3.97, "r²SCAN+rVV10 with spin–orbit coupling": -3.71}, "above_the_valence_band_eV": {"HSE06": 2.22, "screened hybrid": 2.48, "r²SCAN+rVV10": 1.97, "rev-vdW-DF2": 1.67, "r²SCAN+rVV10 with spin–orbit coupling": 1.72}, "below_the_conduction_band_eV": {"HSE06": 0.02, "screened hybrid": 0.28, "r²SCAN+rVV10": -0.12, "rev-vdW-DF2": 0.07, "r²SCAN+rVV10 with spin–orbit coupling": -0.14}}], "agreement_of_the_methods": "HSE06, r²SCAN+rVV10 and rev-vdW-DF2 disagree on the sign of the formation energy from the elements, and span 0.32 eV, or 139% of the largest. HSE06, screened hybrid, r²SCAN+rVV10 and rev-vdW-DF2 agree on its charge at mid-gap, though a level lies close to there. From the vacuum, the 4 functionals' (+1/0) levels span 0.04 eV, or 2% of HSE06's gap. From the vacuum, the 4 functionals' (0/-1) levels span 0.37 eV, or 17% of HSE06's gap.", "states": [{"charge": 1, "method": "HSE06", "net_spin_μB": 0, "structure": "One F lies 0.34 Å inwards from a site of S, with 3 W at 2.22 Å.", "Bader_charges_e": ["F -0.74"], "one_electron_levels_in_the_gap_eV": {"HSE06": ["2.04 (×2): empty, 72% on W, 14% on Se, 12% on S", "2.18: empty, 59% on W, 16% on S, 14% on Se, 12% on F"], "r²SCAN+rVV10 with spin–orbit coupling": ["1.33 (×4): empty"]}, "charge_correction_eV": 0.76, "nearest_atoms": ["F 0.00 0.00 1.24", "W 0.00 -1.86 0.02", "W 1.61 0.93 0.02", "W -1.61 0.93 0.02", "Se 0.00 0.00 -1.66", "S 1.58 -2.76 1.58", "S 3.18 0.01 1.58", "S 1.60 2.75 1.58", "S -3.18 0.01 1.58", "S -1.59 -2.76 1.58", "S -1.60 2.75 1.58", "W 3.19 -1.84 0.05", "W 0.00 3.69 0.05", "W -3.19 -1.84 0.06"]}, {"charge": 0, "method": "HSE06", "net_spin_μB": 1, "structure": "One F lies 0.19 Å inwards and 0.39 Å sideways from a site of S, with 2 W at 2.14 Å. From it, that site's other neighbours are 1 W at 2.78 Å.", "largest_moments_μB": ["W 0.72", "F 0.06"], "Bader_charges_e": ["F -0.75"], "one_electron_levels_in_the_gap_eV": {"HSE06": ["0.70: up, filled, 63% on W, 15% on S, 13% on Se, 8% on F"], "r²SCAN+rVV10 with spin–orbit coupling": ["0.66: filled", "1.50: empty"]}, "nearest_atoms": ["F 0.00 0.00 1.40", "W 1.59 0.57 0.08", "W -1.59 0.57 0.08", "W 0.00 -2.36 -0.07", "S -1.61 2.41 1.61", "S 1.60 2.41 1.61", "Se 0.00 -0.40 -1.60", "S -3.17 -0.40 1.61", "S 3.17 -0.40 1.61", "S 1.56 -3.17 1.55", "S -1.57 -3.17 1.55", "W 0.00 3.33 0.07"]}, {"charge": -1, "method": "HSE06", "net_spin_μB": 0, "structure": "One F lies 0.57 Å sideways from a site of S, with 2 W at 2.17 Å. From it, that site's other neighbours are 1 W at 3.02 Å.", "Bader_charges_e": ["F -0.75"], "one_electron_levels_in_the_gap_eV": {"HSE06": ["1.24: up, filled, 64% on W, 14% on S, 14% on Se, 8% on F", "1.24: down, filled, 64% on W, 14% on S, 14% on Se, 8% on F"], "r²SCAN+rVV10 with spin–orbit coupling": ["0.91 (×2): filled"]}, "charge_correction_eV": 0.77, "nearest_atoms": ["F 0.00 0.00 1.63", "W -1.50 0.32 0.10", "W 1.50 0.32 0.10", "W 0.00 -2.45 -0.13", "S -1.60 2.22 1.60", "S 1.61 2.22 1.60", "S -3.13 -0.61 1.60", "S 3.14 -0.61 1.60", "S 1.53 -3.32 1.52", "S -1.53 -3.32 1.51", "Se 0.00 -0.55 -1.70", "W 0.00 3.16 0.08"], "next_states_found": [{"higher_by_eV": {"HSE06": 0.17}, "net_spin_μB": 2, "structure": "One F lies 0.24 Å inwards and 0.44 Å sideways from a site of S, with 2 W at 2.17 Å. From it, that site's other neighbours are 1 W at 2.79 Å."}]}], "run_times": ["r²SCAN+rVV10 single point in our DFT code (48 atoms): 16 s on 4 vCPUs (AMD EPYC).", "r²SCAN+rVV10 rough relaxations of the search, up to eight in turn, in our DFT code, 17 runs (48 atoms): 78 to 1,511 s each on 4 vCPUs (AMD EPYC, Intel Xeon).", "relaxations with a learned potential, and not DFT (48 atoms): 7 s on one shared H100.", "relaxations with the learned potential PET-MAD, and not DFT (48 atoms): 84 s on 16 vCPUs (AMD EPYC).", "r²SCAN+rVV10 single point in our DFT code, 5 runs (108 atoms): 44 to 270 s each on 16 vCPUs (AMD EPYC, Intel Xeon).", "r²SCAN+rVV10 relaxation in our DFT code, 10 runs (108 atoms): 72 to 498 s each on 16 vCPUs (AMD EPYC, Intel Xeon).", "HSE06 single point in our DFT code (108 atoms): 11 s on one H200.", "HSE06 relaxation in our DFT code, 8 runs (108 atoms): 15 to 72 s each on one H100.", "HSE06 search for a lower electronic state in our DFT code, 3 runs (108 atoms): 45 to 91 s each on one H100.", "r²SCAN+rVV10 search for a lower electronic state in our DFT code, 3 runs (108 atoms): 305 to 754 s each on 16 vCPUs (AMD EPYC, Intel Xeon).", "screened hybrid single point in our DFT code (108 atoms): 29 s on one H200.", "screened hybrid single point with a search for a lower electronic state in our DFT code, 3 runs (108 atoms): 43 to 108 s each on one H100.", "rev-vdW-DF2 single point in our DFT code (108 atoms): 94 s on 16 vCPUs (Intel Xeon).", "rev-vdW-DF2 relaxation with a search for a lower electronic state in our DFT code, 3 runs (108 atoms): 86 to 480 s each on 16 vCPUs (AMD EPYC, Intel Xeon).", "r²SCAN+rVV10 spin–orbit single point in our DFT code (108 atoms): 13 s on one H200.", "r²SCAN+rVV10 spin–orbit single point with a search for a lower electronic state in our DFT code, 3 runs (108 atoms): 22 to 45 s each on one H100."]}